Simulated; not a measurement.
{"formula": "Rh2SnBi", "space_group": "Pmc2_1", "property": "plasma frequency and Fermi velocity", "method": {"name": "r²SCAN", "program": "The DFT code and BoltzTraP2 26.3.1", "known_error": "In our tests on 28 metals, its plasma frequencies missed the measured ones by 13% in the median and were mostly too high, most of all in the magnets Fe and FeSn, at 1.7 and 2.6 times the measured."}, "notes": ["BoltzTraP2 interpolated the bands from 216 irreducible k-points. The sums over the Fermi surface are at 300 K, without spin–orbit coupling. The plasma frequency is Drude's, unscreened. All electrons are taken to have one mean free path λ, which isn't calculated. Correlations that make electrons heavier are left out."], "values": {"plasma_frequency_eV": 3.45, "rms_fermi_velocity_1e5_m_per_s": 6.57, "resistivity_times_mean_free_path_1e-16_ohm_m2": 28.6, "lowest_plasma_frequency_eV": 2.59, "highest_plasma_frequency_eV": 4.62, "resistivity_times_mean_free_path_along_best_axis_1e-16_ohm_m2": 16.2, "resistivity_times_mean_free_path_along_worst_axis_1e-16_ohm_m2": 55.6}, "structure": {"cell": {"a": 3.97, "b": 6.698, "c": 5.887}, "sites": [["Rh", "2a", 0, 0.0473, 0], ["Rh", "2b", 0.5, 0.4603, 0.0091], ["Sn", "2a", 0, 0.3423, 0.2957], ["Bi", "2b", 0.5, 0.1645, 0.7027]], "relaxed_in": "r²SCAN", "starting_structure": "a calculated one from the Open Quantum Materials Database"}, "ground_state": {"method": "r²SCAN", "program": "dft", "energy_above_hull_meV_per_atom": 0, "magnetic_order": "none"}, "notes_on_the_results": {"notes": ["The plasma frequency is 4.62 eV along a, 2.76 along b and 2.59 along c, with a root mean square of 3.45. On their own k-mesh, these sums have 0.21 states per eV and atom at the Fermi level.", "The resistivity times λ is 16.2 × 10⁻¹⁶ Ω m² along a, 39.9 along b and 55.6 along c, with a harmonic mean of 28.6."]}, "run_times": {"this_property": ["r²SCAN single point with band energies (8 atoms, 280 k-points, bands at 96 k-points): 44 s on 4 vCPUs (Intel Xeon).", "r²SCAN single point with band energies, 2 runs (8 atoms, 280 k-points): 9 s (bands at 216 k-points) and 14 s (bands at 320 k-points) on 16 vCPUs (AMD EPYC).", "BoltzTraP2, band interpolation and Boltzmann transport, 2 runs (8 atoms, 5 bands): 4 s (96 irreducible k-points) and 4 s (216 irreducible k-points) on 4 vCPUs (AMD EPYC).", "Together these used 9.6 vCPU-minutes."]}}